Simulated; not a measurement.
{"formula": "MgCoSi", "space_group": "Pnma", "property": "plasma frequency and Fermi velocity", "method": {"name": "r²SCAN", "program": "The DFT code and BoltzTraP2 26.3.1", "known_error": "In our tests on 28 metals, its plasma frequencies missed the measured ones by 13% in the median and were mostly too high, most of all in the magnets Fe and FeSn, at 1.7 and 2.6 times the measured."}, "notes": ["BoltzTraP2 interpolated the bands from 1420 irreducible k-points. The sums over the Fermi surface are at 300 K, without spin–orbit coupling. The plasma frequency is Drude's, unscreened. All electrons are taken to have one mean free path λ, which isn't calculated. Correlations that make electrons heavier are left out.", "The remaining notes are on the crystal's structure and ground state.", "r²SCAN puts the magnetic metals Cr, Fe and Co too low in energy beside many of their compounds, so one that has been made can seem unstable, most of all where that element is among its competing phases."], "caution": "The crystal's structure or ground state is in some doubt; see the notes after the results.", "structure": {"cell": {"a": 6.421, "b": 3.882, "c": 6.594}, "sites": [["Mg", "4c", 0.0042, 0.25, 0.1787], ["Co", "4c", 0.354, 0.25, 0.9476], ["Si", "4c", 0.2016, 0.25, 0.6222]], "relaxed_in": "r²SCAN", "starting_structure": "a calculated one from the Alexandria database"}, "values": {"plasma_frequency_eV": 3.54, "rms_fermi_velocity_1e5_m_per_s": 3.52, "resistivity_times_mean_free_path_1e-16_ohm_m2": 14.7, "lowest_plasma_frequency_eV": 3.02, "highest_plasma_frequency_eV": 4.39, "resistivity_times_mean_free_path_along_best_axis_1e-16_ohm_m2": 9.92, "resistivity_times_mean_free_path_along_worst_axis_1e-16_ohm_m2": 20.6}, "ground_state": {"method": "r²SCAN", "program": "dft", "energy_above_hull_meV_per_atom": 11, "magnetic_order": "none"}, "notes_on_the_results": {"notes": ["The plasma frequency is 4.39 eV along b, 3.04 along c and 3.02 along a, with a root mean square of 3.54. On their own k-mesh, these sums have 0.53 states per eV and atom at the Fermi level.", "The resistivity times λ is 9.92 × 10⁻¹⁶ Ω m² along b, 18.0 along a and 20.6 along c, with a harmonic mean of 14.7.", "The remaining notes are on the crystal's structure and ground state.", "Another structure of this formula, one built by analogy with a form of MgCoGe, in space group P4/nmm, lies 10 meV per atom below the crystal."]}, "run_times": {"this_property": ["r²SCAN single point with band energies, 7 runs (12 atoms, 270 k-points): from 7 s (bands at 90 k-points) to 31 s (bands at 1,420 k-points) on 16 vCPUs (AMD EPYC), summing to 1.7 min.", "BoltzTraP2, band interpolation and Boltzmann transport, 4 runs (12 atoms): from 3 s (5 bands, 90 irreducible k-points) to 15 s (6 bands, 1,420 irreducible k-points) on 4 vCPUs (AMD EPYC), summing to 25 s.", "Together these used 29 vCPU-minutes."]}}